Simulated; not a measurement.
{"material": "amorphous SiO₂/largely crystalline HfO₂ with an oxide layer of 50% Gd and 50% Ho", "family": "dipole layers between amorphous silica and largely crystalline hafnia", "design": {"dopant": "Ho", "codopant": "Gd", "share": 50}, "added_cations_1e14_per_cm2": {"Gd": 3.63, "Ho": 3.63}, "method": "Learned potentials made this structure. NEP89 quenched the two films, and PET-MAD relaxed them, and then, with every mass set to 25 u, melted the middle of the stack at 5000 K, held it at 3200 K for 4.5 ps, cooled it to 1400 K in 9 ps and then to 100 K, and relaxed it. r²SCAN in VASP at 420 eV (PAW, Γ point, dipole correction) then relaxed it for up to 12 steps, towards 0.12 eV/Å. Atoms tagged 0 stayed where the potentials put them, and those tagged 2 moved as one body. A threshold shift is the vacuum step of a blank, which is the same stack with a layer of HfO₂, less this stack's. The learned potential is poor for open 4f shells, so it melted Y in place of Gd, and only the DFT relaxation tells the two apart. There Gd is trivalent, with its 4f electrons held in the core, so their levels are left out of the gap. The learned potential is poor for open 4f shells, so it melted Y in place of Ho, and only the DFT relaxation tells the two apart. There Ho is trivalent, with its 4f electrons held in the core, so their levels are left out of the gap. Our DFT code has no PAW file of Eu, Gd or Yb with 4f in the core, so VASP calculated these cells. The undoped ones are our DFT code's.", "check_against_measurements": "This method missed its check: for six elements, differences between mean shifts were 0.32 V off, where 0.25 was allowed and predicting no change gives 0.44. That supports a large change's direction, and not its size. The other quantities are unchecked. Measured with Gd alone, in other stacks: about −0.35 V from a cap of unknown dose, though +0.11 V without the gate's silicon overlayer (Caraveo-Frescas et al., Applied Physics Letters, 2012). No measured shift was compared for Ho.", "limits": "There is no silicon channel, gate metal or fixed charge, and the layer was put at the interface by hand. The potentials have no explicit long-range electrostatics. PET-MAD's energies favour large dipoles more than r²SCAN's do, so it probably exaggerates differences between layers. The slab's free faces can set its gap. The melt's height is fixed by an assumed volume for each oxide, which the added thickness mostly repeats.", "note": "This is one small glass. Its step scatters from glass to glass by 0.6 to 1.2 V, depending on the layer, so only the mean of many is a prediction. A state's shares are of its weight inside VASP's PAW spheres, and another division would give other shares.", "caution": "Some of these results are doubtful; see the notes after them.", "zero_of_the_shifts": "The blank only adds HfO₂ to HfO₂, which should shift nothing, yet its vacuum step lies 0.26 ± 0.05 V from that of the stack with no layer, for an unknown cause. So the zero of these shifts is unsure by about that much, and those from the blank were mostly more negative than the measured ones.", "threshold_shift_of_all_cells_V": {"mean": -0.358, "standard_error": 0.07, "cells": 127, "mean_from_the_stack_with_no_layer": -0.099}, "r2SCAN": {"vacuum_step_hafnia_less_silica_eV": -0.162, "slab_gap_eV": 3.878, "highest_filled_state_shares": {"O": 0.89, "Si": 0.0, "Hf": 0.08, "Ho": 0.03, "Gd": 0.0}, "lowest_empty_state_shares": {"O": 0.47, "Si": 0.27, "Hf": 0.07, "Ho": 0.03, "Gd": 0.16}, "threshold_shift_V": -0.807, "largest_force_left_eV_per_angstrom": 0.205, "dopants": {"Gd": {"effective_coordination_number": 5.38, "oxygen_bond_angstrom": 2.307, "share_of_its_oxygens_on_Si": 0.53, "share_of_its_oxygens_on_Hf": 0.53}, "Ho": {"effective_coordination_number": 5.01, "oxygen_bond_angstrom": 2.225, "share_of_its_oxygens_on_Si": 0.33, "share_of_its_oxygens_on_Hf": 0.67}}, "Si_O_Si_bridges": 42, "oxygens_on_one_Si": 12, "O_O_bonds": 0}, "structure_from_the_learned_potentials": {"cell_angstrom": [10.5, 10.5, 30.0], "elements": "O O O Si O O Si O O Si Si Si O O Si Si O Si O Si O Si Si Si O O Si O Si O O O Si Si O O Si O O Si O O Si O O O O O O O O O O Si O Si Si O O Si O O O O O O O O Si O O O O Hf Hf O O O O O O O O Hf Hf O O Hf O O O Hf O O O O Hf Hf O O O O Hf O Hf O O O Hf O Hf Hf O O O O O Hf Hf Hf O O O Hf Hf O O Hf O Hf O O O Hf O Hf O O O O Hf O Hf O Ho O O Gd O Gd O O O O Gd O O Ho Gd Ho O Ho O O", "tags": "01101111001111000100001000001101110101111011110100001100111001111000101021211221222121121211111111222211122221221211122112212211122222112112221111111111111111111111", "positions_angstrom": [[9.99, 1.163, 5.69], [7.292, 8.356, 10.185], [0.423, 3.067, 13.197], [6.334, 0.602, 7.48], [9.996, 8.378, 9.706], [5.773, 4.27, 13.454], [4.703, 3.048, 13.23], [8.824, 9.888, 11.608], [8.33, 4.993, 8.182], [7.31, 4.896, 9.446], [9.928, 3.28, 9.423], [6.098, 9.278, 9.599], [4.05, 6.2, 13.059], [8.333, 3.529, 9.905], [10.016, 8.405, 8.07], [2.273, 7.023, 7.3], [2.165, 5.665, 6.402], [5.48, 5.882, 13.798], [5.89, 4.426, 8.766], [10.462, 2.546, 6.479], [2.137, 4.033, 8.471], [7.879, 7.685, 6.256], [2.726, 5.311, 12.653], [8.198, 4.75, 6.566], [9.816, 9.944, 7.57], [5.176, 10.099, 6.928], [4.969, 8.501, 7.15], [7.59, 0.715, 6.461], [3.595, 3.28, 17.267], [9.003, 7.362, 11.935], [8.616, 7.689, 7.694], [2.932, 4.036, 18.592], [7.91, 6.14, 12.195], [8.795, 8.518, 10.78], [2.608, 6.528, 8.825], [7.224, 5.798, 10.738], [9.007, 10.452, 6.245], [8.728, 5.055, 12.985], [2.346, 5.293, 11.073], [8.257, 0.096, 12.95], [1.234, 0.773, 12.095], [3.49, 7.952, 6.705], [5.169, 0.426, 12.115], [6.678, 6.719, 13.082], [5.586, 0.403, 18.418], [1.956, 0.618, 14.54], [8.546, 9.016, 5.493], [6.599, 0.188, 12.957], [6.987, 0.029, 8.845], [0.841, 7.789, 7.349], [8.214, 6.169, 5.723], [1.482, 3.083, 6.118], [5.281, 10.076, 10.739], [2.153, 10.362, 13.108], [6.249, 7.796, 6.412], [5.566, 3.624, 7.367], [1.804, 5.21, 9.536], [4.524, 2.146, 14.526], [10.497, 2.353, 10.607], [2.477, 4.132, 6.886], [10.492, 2.224, 8.062], [4.995, 2.44, 20.263], [3.215, 3.748, 12.999], [3.776, 10.421, 12.763], [1.59, 5.771, 13.693], [5.664, 2.043, 7.68], [4.088, 3.887, 6.739], [4.992, 8.235, 8.739], [0.1, 1.915, 12.127], [6.736, 4.058, 6.319], [0.185, 4.798, 9.6], [9.41, 3.754, 6.136], [3.576, 0.404, 22.493], [9.172, 0.635, 20.368], [2.163, 5.66, 22.978], [10.124, 2.259, 20.596], [2.32, 5.585, 20.742], [8.784, 2.162, 24.458], [8.786, 9.158, 24.459], [7.619, 5.728, 20.86], [1.048, 0.411, 22.693], [6.299, 3.912, 22.693], [0.726, 9.162, 24.505], [3.784, 3.988, 20.501], [10.08, 0.41, 24.085], [6.915, 9.469, 16.626], [6.268, 7.326, 18.234], [2.164, 9.16, 22.978], [3.082, 9.829, 18.486], [8.785, 5.662, 24.46], [1.555, 8.889, 13.03], [6.296, 7.161, 20.205], [1.027, 7.353, 19.264], [7.774, 1.691, 15.851], [10.174, 5.55, 20.508], [8.492, 1.13, 18.346], [3.076, 7.55, 20.111], [6.458, 2.1, 19.047], [8.827, 7.405, 22.501], [3.534, 9.158, 24.451], [8.828, 0.406, 22.502], [0.725, 2.161, 24.506], [8.994, 3.049, 17.27], [3.58, 7.291, 18.062], [1.115, 5.238, 19.049], [6.3, 0.413, 22.693], [3.574, 3.908, 22.495], [1.046, 3.91, 22.69], [4.827, 7.41, 24.08], [3.256, 4.278, 16.027], [7.416, 9.162, 22.986], [2.162, 2.162, 22.978], [7.643, 8.709, 20.747], [5.973, 2.161, 24.506], [4.855, 8.651, 20.076], [4.257, 9.645, 16.131], [7.554, 2.015, 20.807], [4.827, 0.41, 24.078], [10.08, 3.91, 24.084], [0.13, 7.704, 17.304], [5.177, 2.903, 17.461], [1.049, 7.41, 22.692], [6.3, 7.412, 22.695], [8.971, 3.942, 20.383], [4.827, 3.91, 24.079], [5.974, 5.66, 24.507], [7.658, 3.734, 18.762], [8.587, 10.365, 16.347], [5.103, 2.067, 11.978], [7.414, 2.162, 22.985], [3.532, 2.159, 24.449], [3.534, 5.662, 24.45], [0.727, 5.659, 24.505], [10.079, 7.41, 24.084], [2.497, 2.335, 20.869], [9.499, 7.599, 20.407], [3.576, 7.406, 22.494], [8.252, 4.497, 16.113], [8.984, 7.205, 18.45], [8.824, 3.909, 22.502], [7.415, 5.661, 22.987], [5.974, 9.163, 24.506], [4.964, 8.967, 17.915], [10.38, 2.719, 15.844], [3.547, 0.475, 20.267], [4.782, 5.837, 20.38], [1.131, 5.882, 17.145], [1.901, 2.815, 14.882], [8.814, 9.96, 14.317], [8.9, 3.359, 14.246], [1.569, 8.089, 15.78], [5.449, 6.281, 15.356], [10.238, 3.855, 18.594], [10.387, 9.762, 17.101], [5.49, 0.966, 16.053], [9.024, 1.556, 12.742], [2.355, 9.17, 20.955], [0.272, 7.53, 13.97], [7.526, 6.55, 16.622], [2.143, 10.227, 16.598], [9.35, 7.402, 15.736], [3.1, 6.497, 16.134], [2.811, 1.904, 16.874], [10.163, 9.445, 20.303]]}, "structure_after_r2SCAN": {"cell_angstrom": [10.5, 10.5, 30.0], "elements": "O O O Si O O Si O O Si Si Si O O Si Si O Si O Si O Si Si Si O O Si O Si O O O Si Si O O Si O O Si O O Si O O O O O O O O O O Si O Si Si O O Si O O O O O O O O Si O O O O Hf Hf O O O O O O O O Hf Hf O O Hf O O O Hf O O O O Hf Hf O O O O Hf O Hf O O O Hf O Hf Hf O O O O O Hf Hf Hf O O O Hf Hf O O Hf O Hf O O O Hf O Hf O O O O Hf O Hf O Ho O O Gd O Gd O O O O Gd O O Ho Gd Ho O Ho O O", "tags": "01101111001111000100001000001101110101111011110100001100111001111000101021211221222121121211111111222211122221221211122112212211122222112112221111111111111111111111", "positions_angstrom": [[9.99, 1.163, 5.69], [7.341, 8.248, 10.052], [0.376, 2.906, 13.112], [6.334, 0.602, 7.48], [10.024, 8.358, 9.699], [5.818, 4.062, 13.446], [4.718, 2.856, 13.194], [8.69, 9.794, 11.587], [8.33, 4.993, 8.182], [7.31, 4.896, 9.446], [9.91, 3.237, 9.43], [6.144, 9.222, 9.581], [4.164, 5.999, 12.854], [8.314, 3.51, 9.878], [10.016, 8.405, 8.07], [2.273, 7.023, 7.3], [2.165, 5.665, 6.402], [5.488, 5.682, 13.747], [5.89, 4.426, 8.766], [10.462, 2.546, 6.479], [2.137, 4.033, 8.471], [7.879, 7.685, 6.256], [2.803, 5.135, 12.598], [8.198, 4.75, 6.566], [9.816, 9.944, 7.57], [5.176, 10.099, 6.928], [4.969, 8.501, 7.15], [7.59, 0.715, 6.461], [3.529, 2.942, 17.186], [9.01, 7.295, 11.898], [8.616, 7.689, 7.694], [2.827, 3.682, 18.494], [7.98, 6.049, 12.206], [8.795, 8.444, 10.754], [2.608, 6.528, 8.825], [7.218, 5.727, 10.782], [9.007, 10.452, 6.245], [8.907, 5.006, 12.93], [2.329, 5.216, 11.053], [8.191, -0.046, 12.979], [1.132, 0.576, 12.026], [3.49, 7.952, 6.705], [5.14, 0.274, 12.128], [6.766, 6.52, 13.182], [5.555, 0.012, 18.314], [1.904, 0.359, 14.46], [8.546, 9.016, 5.493], [6.523, 0.026, 13.062], [6.987, 0.029, 8.845], [0.841, 7.789, 7.349], [8.214, 6.169, 5.723], [1.482, 3.083, 6.118], [5.361, 9.933, 10.772], [2.075, 10.148, 13.01], [6.249, 7.796, 6.412], [5.566, 3.624, 7.367], [1.788, 5.197, 9.534], [4.494, 1.905, 14.444], [10.424, 2.23, 10.565], [2.477, 4.132, 6.886], [10.492, 2.224, 8.062], [4.898, 2.063, 20.158], [3.256, 3.568, 12.896], [3.696, 10.266, 12.648], [1.734, 5.575, 13.712], [5.664, 2.043, 7.68], [4.088, 3.887, 6.739], [4.992, 8.235, 8.739], [0.021, 1.741, 12.073], [6.736, 4.058, 6.319], [0.176, 4.749, 9.604], [9.41, 3.754, 6.136], [3.463, 0.017, 22.358], [9.102, 0.301, 20.274], [2.05, 5.273, 22.843], [10.023, 1.934, 20.501], [2.196, 5.184, 20.626], [8.671, 1.775, 24.323], [8.673, 8.771, 24.324], [7.498, 5.353, 20.731], [0.935, 0.024, 22.558], [6.186, 3.525, 22.558], [0.614, 8.774, 24.37], [3.673, 3.594, 20.388], [9.967, 0.023, 23.95], [6.983, 9.041, 16.516], [6.16, 6.997, 18.179], [2.052, 8.773, 22.843], [3.014, 9.523, 18.357], [8.672, 5.275, 24.325], [1.499, 8.668, 12.92], [6.153, 6.788, 20.139], [0.951, 6.985, 19.155], [7.685, 1.408, 15.86], [10.053, 5.221, 20.367], [8.44, 0.769, 18.256], [2.961, 7.156, 20.03], [6.371, 1.713, 18.967], [8.715, 7.018, 22.366], [3.421, 8.771, 24.316], [8.715, 0.019, 22.367], [0.613, 1.774, 24.371], [8.833, 2.806, 17.15], [3.48, 6.954, 17.989], [1.007, 4.884, 18.928], [6.187, 0.026, 22.558], [3.462, 3.521, 22.36], [0.934, 3.523, 22.555], [4.715, 7.023, 23.945], [3.228, 3.976, 15.964], [7.303, 8.774, 22.851], [2.05, 1.774, 22.843], [7.526, 8.311, 20.633], [5.861, 1.774, 24.371], [4.73, 8.28, 19.988], [4.228, 9.277, 16.047], [7.455, 1.609, 20.696], [4.714, 0.022, 23.943], [9.967, 3.523, 23.949], [0.108, 7.399, 17.208], [5.094, 2.534, 17.404], [0.936, 7.023, 22.557], [6.188, 7.025, 22.56], [8.871, 3.609, 20.269], [4.715, 3.523, 23.944], [5.862, 5.273, 24.372], [7.539, 3.355, 18.685], [8.573, 10.095, 16.369], [5.14, 1.903, 11.928], [7.302, 1.775, 22.85], [3.42, 1.772, 24.314], [3.422, 5.275, 24.315], [0.615, 5.272, 24.37], [9.967, 7.023, 23.949], [2.402, 1.942, 20.734], [9.373, 7.257, 20.288], [3.464, 7.019, 22.358], [8.125, 4.295, 16.039], [8.927, 6.939, 18.297], [8.712, 3.522, 22.367], [7.302, 5.274, 22.852], [5.861, 8.776, 24.371], [4.86, 8.615, 17.858], [10.256, 2.534, 15.749], [3.458, 0.098, 20.167], [4.651, 5.457, 20.271], [1.058, 5.552, 17.034], [1.812, 2.578, 14.818], [8.793, 9.816, 14.311], [8.812, 3.239, 14.163], [1.561, 7.79, 15.701], [5.304, 6.068, 15.289], [10.113, 3.531, 18.485], [10.387, 9.457, 16.993], [5.45, 0.622, 15.942], [8.941, 1.413, 12.698], [2.262, 8.796, 20.828], [0.33, 7.248, 13.921], [7.457, 6.461, 16.491], [2.107, 9.906, 16.484], [9.399, 7.122, 15.597], [3.034, 6.17, 16.075], [2.738, 1.578, 16.763], [10.048, 9.084, 20.189]]}, "notes_on_the_results": {"known_limit": "Where our DFT code holds a lanthanide's 4f shell in the core, it uses pslibrary's PAW files with an added f projector. That projector was set by agreement with VASP, so a repeat in VASP isn't wholly independent. "}, "run_times": ["melt and quench of 2 cells with the learned potential PET-MAD, 64 runs (164 atoms): 2,110 to 5,670 s each on 4 vCPUs (AMD EPYC, Intel Xeon).", "r²SCAN relaxation in VASP, 128 runs (164 atoms): 1,532 to 10,243 s each on 16 vCPUs (AMD EPYC, Intel Xeon).", "HSE06 single point in VASP, 4 runs (164 atoms): 1,679 to 2,540 s each on 16 vCPUs (AMD EPYC, Intel Xeon)."]}